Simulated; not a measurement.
{"formula": "Y2PdO4", "space_group": "Pbca", "property": "spin–orbit splittings at the band edges", "method": {"name": "r²SCAN with spin–orbit coupling", "program": "dft", "known_error": "In our tests on 11 semiconductors with no atom heavier than tellurium, r²SCAN's split-off energies were typically 5% under the measured ones (in Carrier and Wei, arXiv:cond-mat/0403409), while its gaps are usually too narrow, and its spin splittings have had only one test against measurement (Sakano et al., arXiv:1205.3005)."}, "notes": ["The bands, and so the gap, were made self-consistent with spin–orbit coupling, with no atom moved.", "The crystal has an inversion, which with time reversal keeps every level twofold, so no band's spins are split.", "Coordinates of k are in the reciprocal axes of the conventional cell."], "caution": "The crystal's structure or ground state is in some doubt; see the notes after the results.", "values": {"r²SCAN_gap_without_the_coupling_eV": 0.67, "r²SCAN_gap_with_the_coupling_eV": 0.64, "valence_top_at": "zone-boundary point k = (0.5, 0.5, 0.5)", "conduction_bottom_at": "Γ", "valence_spin_splitting_meV": 0, "valence_spin_splitting_coefficient_α_eV_Å": 0, "conduction_spin_splitting_meV": 0, "conduction_spin_splitting_coefficient_α_eV_Å": 0}, "structure": {"cell": {"a": 5.54, "b": 5.563, "c": 11.919}, "sites": [["Y", "8c", 0.0089, 0.0382, 0.3416], ["Pd", "4a", 0, 0, 0], ["O", "8c", 0.1801, 0.6809, 0.9902], ["O", "8c", 0.2421, 0.211, 0.7439]], "relaxed_in": "r²SCAN", "starting_structure": "a calculated one from the Open Quantum Materials Database"}, "ground_state": {"method": "r²SCAN", "program": "dft", "energy_above_hull_meV_per_atom": 16, "magnetic_order": "none"}, "notes_on_the_results": {"notes": ["Without the coupling, neither edge is a threefold level that lies clear of the other bands, so no split-off energy is given.", "The remaining notes are on the crystal's structure and ground state.", "In our tests on compounds of Rh, Ir, Pd, Pt or Au with oxygen or a halogen, so narrow a gap in r²SCAN was typically 45 to 65% narrower than HSE06's, which may itself be too wide."]}, "run_times": {"this_property": ["r²SCAN+SOC single point with band energies (28 atoms, 48 k-points, with a search for the band edges over many further k-points): 30 s on 16 vCPUs (AMD EPYC)."]}}